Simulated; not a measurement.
{"material": "amorphous B₀.₈Hf₀.₂O₁.₃₇N₀.₁₅ on GaN", "family": "amorphous insulators on GaN and silicon carbide", "design": {"channel": "GaN", "host": "B", "guest": "Hf", "share": 0.2, "nitrogen": 0.1}, "what": "one cell of amorphous B₀.₈Hf₀.₂O₁.₃₇N₀.₁₅", "formula": "Hf10B40N8O68", "method": "Quenched from the melt with the learned potential PET-MAD, which also gave the vibrations, and relaxed with its cell in r²SCAN (our DFT code). The gap with vibrations is from one snapshot, so its difference from the gap at rest is noisy. A gap is at Γ. It passes over one filled level for every 20 anions, and up to as many empty ones that are spread over fewer than ten atoms. The optical permittivity is from r²SCAN in VASP.", "check_against_measurements": {"summary": "Barriers for holes were compared with 18 photoemission values from three groups, mostly of simple oxides on GaN. A change of insulator within one group's values was 0.63 eV off, against 1.03 eV for predicting no change, but among the metal oxides alone it was hardly better than predicting no change. Barriers for electrons failed the same check (1.6 eV off, no better than no change), and oxynitrides, the interface's own dipole and the other properties are unchecked.", "properties": {"barrier for holes": {"bar": "missed, with an error in a change of 0.63 eV, where 0.5 was allowed and predicting no change gives 1.03", "least_change_taken_as_resolved": "0.65 eV"}}, "failed": {"barrier for electrons": "an error in a change of 1.63 eV, against a bar of 0.50 and 1.60 for predicting no change"}}, "known_limit": "Against 12 measured cases on GaN and SiC, ten of this method's conduction edges were within about 0.8 eV, as often high as low. MgO's was about 3 eV too low, and that of an oxide of Al and Ti 1.5 eV too high. So a change in the barrier for electrons between insulators was no better than predicting none.", "caveats": ["By our own rule, a cell is partly crystallised if its cations' strongest Bragg peak is over half a perfect crystal's. Glassy ones have 0.15 to 0.4 of it, and some lie between.", "The hybrid's gaps of these glasses can miss those of real films by about 2 eV either way. Silica's is 9.9 eV against a measured 8.9 (Afanas'ev and Stesmans, 2000), and MgO's barriers on GaN are 2.3 eV for holes and 0.1 for electrons, against a measured 1.2 and 2.8 (Supardan and colleagues, 2019)."], "quench_ps": 14.4, "partly_crystallised": false, "density_g_cm3": 3.482, "optical_permittivity_zz": 2.69, "gap_ev": {"r2scan": 5.146, "hse06": 5.858, "dielectric_dependent_pbe0": 7.769, "dielectric_dependent_pbe0_with_vibrations": 7.328}, "cations": {"B": {"anions_around": 3.0, "median_bond_angstrom": 1.375}, "Hf": {"anions_around": 5.7, "median_bond_angstrom": 2.081}}, "largest_force_left_ev_angstrom": 0.037, "structure_from_learned_potential": {"lattice_angstrom": [[11.766, 0.0, 0.0], [0.0, 11.766, 0.0], [0.0, 0.0, 11.766]], "sites_fractional": [["B", 0.8317, 0.5996, 0.1158], ["B", 0.15, 0.5338, 0.9726], ["O", 0.4446, 0.9465, 0.8862], ["O", 0.8686, 0.4656, 0.9251], ["B", 0.0589, 0.8906, 0.4813], ["B", 0.9409, 0.0374, 0.3505], ["O", 0.284, 0.7093, 0.2266], ["B", 0.2397, 0.4276, 0.1439], ["Hf", 0.3773, 0.1627, 0.5084], ["O", 0.1675, 0.6304, 0.9107], ["O", 0.305, 0.9082, 0.2332], ["N", 0.6184, 0.8571, 0.9673], ["B", 0.7551, 0.274, 0.7372], ["O", 0.254, 0.1512, 0.0547], ["B", 0.2826, 0.1899, 0.9522], ["O", 0.2428, 0.4875, 0.4122], ["B", 0.6588, 0.1101, 0.8074], ["O", 0.09, 0.6719, 0.2567], ["B", 0.6794, 0.9721, 0.6393], ["O", 0.6901, 0.268, 0.6404], ["O", 0.226, 0.1465, 0.853], ["O", 0.625, 0.6969, 0.6645], ["B", 0.2335, 0.7555, 0.5119], ["O", 0.0664, 0.4578, 0.943], ["N", 0.7175, 0.2142, 0.838], ["O", 0.4436, 0.1503, 0.3305], ["O", 0.7081, 0.7764, 0.1563], ["Hf", 0.6793, 0.2001, 0.0083], ["B", 0.9281, 0.8673, 0.9152], ["O", 0.5397, 0.1824, 0.542], ["O", 0.1983, 0.3207, 0.1425], ["B", 0.9629, 0.4238, 0.9776], ["O", 0.0092, 0.8312, 0.8381], ["O", 0.0056, 0.8746, 0.5812], ["O", 0.7873, 0.6193, 0.82], ["B", 0.1736, 0.7176, 0.19], ["B", 0.202, 0.4075, 0.6899], ["O", 0.3203, 0.459, 0.2238], ["O", 0.0639, 0.0564, 0.7713], ["B", 0.4979, 0.2336, 0.2953], ["O", 0.9221, 0.2808, 0.5452], ["N", 0.0333, 0.9693, 0.3914], ["B", 0.0334, 0.5183, 0.7018], ["B", 0.6202, 0.1756, 0.6213], ["B", 0.8593, 0.6276, 0.7294], ["O", 0.9435, 0.6262, 0.1273], ["O", 0.4333, 0.7968, 0.1223], ["B", 0.3205, 0.5036, 0.3274], ["O", 0.9529, 0.3433, 0.0618], ["B", 0.8494, 0.0974, 0.1784], ["O", 0.7153, 0.7624, 0.4952], ["B", 0.8659, 0.3, 0.1237], ["O", 0.5194, 0.2334, 0.0369], ["O", 0.617, 0.0532, 0.9034], ["N", 0.6374, 0.0751, 0.6937], ["O", 0.34, 0.7443, 0.4581], ["Hf", 0.6906, 0.4254, 0.2673], ["O", 0.502, 0.6139, 0.9409], ["B", 0.243, 0.2119, 0.7458], ["O", 0.8535, 0.336, 0.7313], ["B", 0.8623, 0.2323, 0.3245], ["O", 0.4319, 0.6486, 0.6727], ["O", 0.3105, 0.1731, 0.6668], ["O", 0.5535, 0.3205, 0.2643], ["B", 0.1379, 0.0514, 0.8551], ["B", 0.4475, 0.5153, 0.9112], ["O", 0.8978, 0.0118, 0.2424], ["B", 0.9041, 0.1674, 0.5235], ["B", 0.9196, 0.349, 0.6363], ["O", 0.3109, 0.3024, 0.4448], ["O", 0.1507, 0.7791, 0.0956], ["O", 0.9939, 0.438, 0.6296], ["O", 0.1871, 0.1409, 0.243], ["O", 0.4947, 0.8275, 0.7411], ["O", 0.8219, 0.6649, 0.6278], ["O", 0.2147, 0.5121, 0.068], ["N", 0.3028, 0.7979, 0.8314], ["O", 0.5524, 0.5876, 0.1919], ["O", 0.3577, 0.5102, 0.8413], ["O", 0.1485, 0.5076, 0.7268], ["O", 0.8973, 0.0914, 0.6082], ["O", 0.9728, 0.604, 0.7446], ["Hf", 0.561, 0.7137, 0.061], ["B", 0.4156, 0.6869, 0.3999], ["O", 0.2889, 0.0332, 0.4631], ["Hf", 0.9312, 0.9588, 0.7058], ["B", 0.3437, 0.8079, 0.1925], ["B", 0.2135, 0.2041, 0.1523], ["O", 0.3563, 0.2733, 0.9254], ["O", 0.7993, 0.3304, 0.3475], ["O", 0.4171, 0.5669, 0.364], ["Hf", 0.2841, 0.6417, 0.7525], ["Hf", 0.2025, 0.9957, 0.3302], ["O", 0.7518, 0.3329, 0.1065], ["O", 0.9135, 0.8247, 0.0211], ["O", 0.635, 0.9505, 0.532], ["O", 0.7662, 0.9089, 0.6786], ["O", 0.7028, 0.8855, 0.3497], ["O", 0.1641, 0.8342, 0.4555], ["O", 0.8541, 0.9508, 0.8823], ["O", 0.182, 0.3107, 0.7485], ["O", 0.4943, 0.4167, 0.9618], ["B", 0.7181, 0.7121, 0.6033], ["B", 0.4085, 0.8556, 0.8185], ["O", 0.1539, 0.9793, 0.9397], ["N", 0.7638, 0.0748, 0.0953], ["Hf", 0.7642, 0.9054, 0.0455], ["N", 0.8948, 0.1422, 0.4027], ["B", 0.2727, 0.4013, 0.4858], ["O", 0.2717, 0.421, 0.6008], ["B", 0.811, 0.5651, 0.9183], ["B", 0.5143, 0.7239, 0.6911], ["B", 0.4562, 0.3095, 0.976], ["B", 0.5377, 0.6019, 0.3072], ["N", 0.8884, 0.2124, 0.2056], ["O", 0.6346, 0.5538, 0.3696], ["O", 0.5179, 0.7194, 0.3534], ["O", 0.2085, 0.7011, 0.6071], ["O", 0.7796, 0.5566, 0.2091], ["B", 0.9771, 0.6722, 0.2323], ["O", 0.8996, 0.7126, 0.3078], ["Hf", 0.159, 0.8091, 0.9322], ["O", 0.7686, 0.6104, 0.0172], ["B", 0.6818, 0.8745, 0.4601], ["B", 0.5572, 0.9452, 0.917], ["Hf", 0.7334, 0.719, 0.3145]]}, "structure_after_r2scan": {"lattice_angstrom": [[11.454, 0.213, 0.292], [0.213, 11.859, 0.289], [0.292, 0.289, 12.017]], "sites_fractional": [["B", 0.854, 0.6022, 0.1007], ["B", 0.1405, 0.5383, 0.9868], ["O", 0.4353, 0.9415, 0.8973], ["O", 0.8731, 0.4677, 0.9228], ["B", 0.0701, 0.8935, 0.4783], ["B", 0.9442, 0.0383, 0.3514], ["O", 0.2849, 0.7182, 0.2479], ["B", 0.242, 0.4386, 0.1512], ["Hf", 0.3839, 0.1582, 0.5106], ["O", 0.1408, 0.6359, 0.9218], ["O", 0.3228, 0.913, 0.2333], ["N", 0.6213, 0.8509, 0.9638], ["B", 0.7547, 0.2697, 0.7384], ["O", 0.2253, 0.1582, 0.0511], ["B", 0.2685, 0.1895, 0.9499], ["O", 0.2517, 0.4917, 0.4239], ["B", 0.6562, 0.107, 0.8103], ["O", 0.0857, 0.6749, 0.2713], ["B", 0.676, 0.9766, 0.6425], ["O", 0.686, 0.2722, 0.6475], ["O", 0.2219, 0.1419, 0.854], ["O", 0.6213, 0.704, 0.6747], ["B", 0.2438, 0.7567, 0.5183], ["O", 0.0734, 0.4492, 0.9644], ["N", 0.715, 0.2069, 0.8387], ["O", 0.4599, 0.1532, 0.3365], ["O", 0.7073, 0.7737, 0.1557], ["Hf", 0.6696, 0.1851, 0.008], ["B", 0.9315, 0.8725, 0.8979], ["O", 0.5452, 0.1888, 0.5455], ["O", 0.2182, 0.3292, 0.1421], ["B", 0.9635, 0.412, 0.9741], ["O", 0.0125, 0.8356, 0.82], ["O", 0.0128, 0.878, 0.5777], ["O", 0.7835, 0.6148, 0.8114], ["B", 0.1745, 0.723, 0.2076], ["B", 0.2144, 0.4064, 0.6934], ["O", 0.3156, 0.4698, 0.231], ["O", 0.0637, 0.0613, 0.7662], ["B", 0.5028, 0.2427, 0.2984], ["O", 0.9244, 0.288, 0.5344], ["N", 0.0437, 0.9716, 0.3878], ["B", 0.0375, 0.5105, 0.694], ["B", 0.6202, 0.181, 0.6272], ["B", 0.8551, 0.6246, 0.718], ["O", 0.9526, 0.6493, 0.1317], ["O", 0.4303, 0.7844, 0.1161], ["B", 0.3244, 0.5065, 0.332], ["O", 0.9459, 0.3137, 0.0369], ["B", 0.8436, 0.0831, 0.1819], ["O", 0.6981, 0.7706, 0.4984], ["B", 0.8565, 0.2789, 0.107], ["O", 0.505, 0.225, 0.0437], ["O", 0.6094, 0.0482, 0.9067], ["N", 0.6367, 0.0782, 0.6991], ["O", 0.3549, 0.7305, 0.4669], ["Hf", 0.6954, 0.4278, 0.2449], ["O", 0.5026, 0.6057, 0.9456], ["B", 0.2435, 0.2055, 0.7468], ["O", 0.8577, 0.3258, 0.726], ["B", 0.8625, 0.2284, 0.3114], ["O", 0.4264, 0.6541, 0.6939], ["O", 0.3095, 0.1628, 0.6664], ["O", 0.5466, 0.3352, 0.2646], ["B", 0.1284, 0.0522, 0.8542], ["B", 0.4376, 0.5145, 0.9235], ["O", 0.8899, 0.0036, 0.2571], ["B", 0.9097, 0.176, 0.5125], ["B", 0.9253, 0.3444, 0.6296], ["O", 0.3141, 0.302, 0.4522], ["O", 0.1597, 0.785, 0.1116], ["O", 0.0061, 0.4278, 0.6287], ["O", 0.1982, 0.1504, 0.2463], ["O", 0.4842, 0.8328, 0.7497], ["O", 0.8182, 0.6651, 0.6182], ["O", 0.2057, 0.5262, 0.0811], ["N", 0.2904, 0.799, 0.8491], ["O", 0.5602, 0.574, 0.1807], ["O", 0.3439, 0.5195, 0.8608], ["O", 0.1524, 0.5046, 0.7262], ["O", 0.9047, 0.0982, 0.5978], ["O", 0.9714, 0.5981, 0.728], ["Hf", 0.5635, 0.7055, 0.0524], ["B", 0.4218, 0.681, 0.3921], ["O", 0.2977, 0.0342, 0.462], ["Hf", 0.9354, 0.9642, 0.6963], ["B", 0.3477, 0.8094, 0.1959], ["B", 0.2143, 0.213, 0.1511], ["O", 0.3503, 0.2665, 0.9228], ["O", 0.801, 0.3292, 0.3287], ["O", 0.4283, 0.5636, 0.3577], ["Hf", 0.2697, 0.6507, 0.7672], ["Hf", 0.2174, 0.0028, 0.3313], ["O", 0.7396, 0.3127, 0.0923], ["O", 0.9369, 0.8351, 0.0073], ["O", 0.6223, 0.9586, 0.5433], ["O", 0.7703, 0.9125, 0.6702], ["O", 0.6774, 0.9008, 0.3569], ["O", 0.1798, 0.8359, 0.4546], ["O", 0.8454, 0.9499, 0.872], ["O", 0.1887, 0.3096, 0.7515], ["O", 0.4761, 0.4114, 0.9754], ["B", 0.7111, 0.7165, 0.6034], ["B", 0.3971, 0.8564, 0.8319], ["O", 0.1321, 0.9811, 0.9423], ["N", 0.7633, 0.059, 0.0964], ["Hf", 0.7671, 0.8988, 0.0375], ["N", 0.9021, 0.1471, 0.3963], ["B", 0.2838, 0.4017, 0.4946], ["O", 0.2918, 0.4179, 0.6064], ["B", 0.8211, 0.5716, 0.9106], ["B", 0.507, 0.73, 0.7047], ["B", 0.4418, 0.3032, 0.9819], ["B", 0.5466, 0.5973, 0.2921], ["N", 0.8792, 0.1972, 0.1965], ["O", 0.6526, 0.5611, 0.3474], ["O", 0.5206, 0.7173, 0.3309], ["O", 0.2111, 0.7118, 0.6172], ["O", 0.8126, 0.5136, 0.1602], ["B", 0.9729, 0.6741, 0.2404], ["O", 0.882, 0.6986, 0.3127], ["Hf", 0.1398, 0.8118, 0.9517], ["O", 0.7998, 0.637, 0.0014], ["B", 0.664, 0.8852, 0.4677], ["B", 0.5515, 0.9398, 0.9198], ["Hf", 0.7158, 0.7399, 0.3185]]}, "run_times": ["r²SCAN and HSE06 on the channel's crystal in our DFT code (4 atoms): 11 s on 16 vCPUs (Intel Xeon).", "melt, quench and vibrations of the glass with PET-MAD, 6 runs (126 atoms): 2,631 to 3,437 s each on 4 vCPUs (AMD EPYC).", "r²SCAN relaxation of the glass in our DFT code, 6 runs (126 atoms): 269 to 983 s each on 16 vCPUs (AMD EPYC, Intel Xeon).", "levels of the glass in our DFT code, once with HSE06 and twice with dielectric-dependent PBE0, 6 runs (126 atoms): 377 to 813 s each on 16 vCPUs (AMD EPYC, Intel Xeon).", "melt and quench of the insulator on the channel with PET-MAD, 10 runs (303 atoms): 735 to 3,627 s each on 16 vCPUs (AMD EPYC, Intel Xeon).", "r²SCAN relaxation of the stack in our DFT code, 10 runs (393 atoms): 541 to 1,406 s each on 16 vCPUs (AMD EPYC, Intel Xeon)."]}